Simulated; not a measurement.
{"formula": "C6H10CoN2O8", "space_group": "C2/c", "property": "orbital make-up of the electronic states", "method": {"name": "r²SCAN+U+rVV10 (U = 2.3 eV on Co), with Löwdin's projections of the states", "program": "our DFT code", "known_error": "In our tests on eleven compounds of Cr to Ni, VASP's U, which acts on other orbitals than our DFT code's, gave the d states 1 to 9 points more of the valence edge, in one made the lowest empty state another band's, and moved the d states' centre up by up to 0.4 eV and the anion's p down by up to 0.6 in the five where those were compared, while another choice of orbitals often changes a share by 10 to 60% of itself."}, "notes": ["Our DFT code projects the states on free atoms' orbitals, made orthogonal by Löwdin's method, and our own script averages over energy, so counts and shares are approximate.", "A shell's centre is the mean energy of the middle 80% of its filled states, over all its element's atoms, and its marks are the means around their 10% and 90% points. Its count includes its share of the bonds, so a formally empty shell has one too.", "What a shell has below the lowest energy that is counted, as in the 2s bands of N, O and F, is left out, so its count can be short.", "Energies are from the valence-band top, and states are counted down to −12 eV. A shell may have gaps between its marks, so its centre is a mean and needn't be a level. Weight in a distant band can pull a mark far out, and the centre too.", "The U lowers the filled states of the shell that it acts on and raises the empty ones, so these figures depend on its size.", "The shares of the highest filled and the lowest empty state are means over any states that are degenerate with them. Those within 0.3 eV can differ, since a flatter band nearby can outweigh that state.", "The rest of the states lies in shells that aren't named, such as most elements' outer s, or in no orbital, as between the atoms. Most metals' empty p shells aren't projected on, so their neighbours' counts and shares take in part of that weight.", "The remaining notes are on the crystal's structure and ground state.", "In our tests on oxides, the gap in r²SCAN with a U missed measured ones by 0.5 eV on average, and was about as often too wide as too narrow.", "r²SCAN+U+rVV10 can choose the wrong magnetic order, or give one to a crystal that really has none."], "caution": "The crystal's structure or ground state is in some doubt; see the notes after the results.", "structure": {"cell": {"a": 12.455, "b": 7.252, "c": 11.706, "beta": 110.86}, "sites": [["N", "8f", 0.0905, 0.2047, 0.8584], ["H", "8f", 0.0905, 0.0801, 0.3435], ["H", "8f", 0.1087, 0.2359, 0.1229], ["H", "8f", 0.1799, 0.2993, 0.5812], ["H", "8f", 0.1842, 0.0933, 0.6274], ["H", "8f", 0.2337, 0.2152, 0.2192], ["Co", "4c", 0.25, 0.25, 0], ["C", "8f", 0.042, 0.3641, 0.8084], ["C", "8f", 0.0488, 0.047, 0.8027], ["C", "8f", 0.0795, 0.4722, 0.3931], ["O", "8f", 0.014, 0.3395, 0.3791], ["O", "8f", 0.1764, 0.4896, 0.4798], ["O", "8f", 0.1829, 0.1775, 0.1346], ["O", "8f", 0.1808, 0.2216, 0.6499]], "relaxed_in": "r²SCAN+U+rVV10 (U = 2.3 eV on Co)", "starting_structure": "a measured one from the Crystallography Open Database"}, "values": {"filled_shells": {"N 2p": {"electrons_per_atom": 3.3, "centre_eV": -4.74, "lower_mark_eV": -8.7, "upper_mark_eV": -1.8}, "H 1s": {"electrons_per_atom": 0.4, "centre_eV": -7.09, "lower_mark_eV": -8.6, "upper_mark_eV": -4.1}, "Co 3d": {"electrons_per_atom": 7.2, "centre_eV": -2.24, "lower_mark_eV": -5.2, "upper_mark_eV": -0.4}, "C 2p": {"electrons_per_atom": 2.1, "centre_eV": -5.62, "lower_mark_eV": -9.2, "upper_mark_eV": -1.5}, "O 2p": {"electrons_per_atom": 4.9, "centre_eV": -3.89, "lower_mark_eV": -7.8, "upper_mark_eV": -1.2}}, "shares_within_0.3_eV_of_the_valence_band_top_percent": {"O 2p": 36, "Co 3d": 28, "N 2p": 20, "C 2p": 6, "H 1s": 1, "the rest": 8}, "shares_within_0.3_eV_of_the_conduction_band_bottom_percent": {"C 2p": 45, "N 2p": 41, "O 2p": 8, "Co 3d": 2, "the rest": 3}, "shares_of_the_highest_filled_state_percent": {"O 2p": 33, "Co 3d": 27, "N 2p": 22, "C 2p": 7, "H 1s": 1, "the rest": 9}, "shares_of_the_lowest_empty_state_percent": {"N 2p": 50, "C 2p": 40, "O 2p": 6, "H 1s": 1, "the rest": 4}}, "ground_state": {"method": "r²SCAN+U+rVV10", "program": "our DFT code", "energy_above_hull_meV_per_atom": 141, "magnetic_order": "antiferromagnetic", "kind_of_order_is_decided_in_this_method": false}, "notes_on_the_results": {"notes": ["The remaining notes are on the crystal's structure and ground state.", "The magnetic order is undecided, since the lowest states are too close to rank with confidence.", "The gap depends on the order: in r²SCAN+U+rVV10 and on the same k-points, another state, with a net moment of 3.0 μB per formula unit, has a gap that is 0.11 eV narrower.", "The electrons with a U may settle in several states, and this is the lowest that a search found in this cell."]}, "run_times": {"this_property": ["Our DFT code, r²SCAN+U+rVV10 single point with density of states (54 atoms, 48 k-points, 405-point k-mesh for the density of states, spin-polarised): 5.3 min on 16 vCPUs (Intel Xeon)."]}}